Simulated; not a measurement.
{"formula": "Mo6Ni6C", "space_group": "Fd-3m", "property": "relaxed structure and formation energy", "method": {"name": "r²SCAN", "program": "dft", "known_error": "On alloys and other crystals with few anions or none in our tests, it missed measured formation enthalpies by 0.05 eV per atom and volumes by 1.5% on average. Its competing phases and elements may have used one too. Put on one zero, their energies agreed within 0.13 meV per atom in nine of ten, but about one magnetic run in fifty ended in another state."}, "notes": ["A learned potential took the relaxation's first steps, and DFT finished it. No distortion of lower symmetry was looked for, except any that an order of spins or orbitals brings, so the crystal may be unstable against one.", "The hull is built from a list of measured and predicted phases of these elements, in the same method. Most of those were relaxed by a learned potential and then loosely by DFT, which in a few left the potential's cell as it was.", "In our tests the cohesive energies of 22 transition metals missed by 0.4 eV per atom on average, and a compound carries its elements' errors in proportion.", "The states at the Fermi level are averaged over about 0.1 eV.", "A label such as Ni1 counts that element's sites, in the structure's order.", "The formation energy is relative to bcc Mo, ferromagnetic fcc Ni and graphite.", "Our list of phases has no other structure of this formula, so none was compared."], "structure": {"origin_choice": 2, "cell": {"a": 10.827}, "sites": [["Mo", "48f", 0.4258, 0.125, 0.125], ["Ni", "16c", 0, 0, 0], ["Ni", "32e", 0.2082, 0.2082, 0.2082], ["C", "8b", 0.375, 0.375, 0.375]], "relaxed_in": "r²SCAN", "before_relaxation": {"source": "a calculated one from the Materials Project", "space_group": "Fd-3m", "origin_choice": 2, "cell": {"a": 10.832}, "sites": [["Mo", "48f", 0.4258, 0.125, 0.125], ["Ni", "16c", 0, 0, 0], ["Ni", "32e", 0.2082, 0.2082, 0.2082], ["C", "8b", 0.375, 0.375, 0.375]]}}, "values": {"formation_energy_eV_per_atom": -0.077, "energy_above_hull_meV_per_atom": 0, "cohesive_energy_eV_per_atom": 5.41, "band_gap_eV": 0.0, "states_at_fermi_level_per_eV_per_atom": 0.97, "unenhanced_sommerfeld_coefficient_mJ_per_K2_per_mol_of_atoms": 2.29, "density_g_per_cm3": 9.84, "volume_Å3_per_atom": 12.21, "magnetic_order": "none", "dimensions_of_bonding": 3, "is_polar": false, "nearest_neighbours_Å": {"Mo–C": 2.16, "Ni–Ni": 2.34}, "neighbours": {"Mo": "1 C at 2.16 Å, 6 Ni (2 at 2.58, 2 at 2.68 and 2 at 2.70 Å) and 8 Mo (4 at 2.82 and 4 at 3.05 Å)", "Ni1": "6 Ni at 2.34 Å and 6 Mo at 2.70 Å [icosahedron]", "Ni2": "6 Ni (3 at 2.34 and 3 at 2.55 Å) and 6 Mo (3 at 2.58 and 3 at 2.68 Å) [icosahedron]", "C": "6 Mo at 2.16 Å [CMo₆ octahedron]"}, "lowest_mixture_of_other_formulas": [{"formula": "Mo4Ni2C", "space_group": "Fd-3m", "share_of_atoms": 0.538, "formation_energy_eV_per_atom": -0.096, "structure_is_from": "the Materials Project"}, {"formula": "MoNi3", "space_group": "Pmmn", "share_of_atoms": 0.41, "formation_energy_eV_per_atom": -0.054, "structure_is_from": "the Materials Project"}, {"formula": "Mo", "share_of_atoms": 0.051}], "energy_above_that_mixture_meV_per_atom": -3}, "notes_on_the_results": {"notes": ["The relaxed crystal is itself among the listed phases, one from the Materials Project, and the Materials Project or the COD lists a sample in its space group.", "No lower state came from starting with parallel or opposed spins."]}, "run_times": {"relaxation_and_ground_state": ["r²SCAN single point, 10 runs (26 atoms): from 19 s (5×5×5 k-mesh, light settings) to 53 s (5×5×5 k-mesh, spin-polarised, light settings) on 4 vCPUs (AMD EPYC), summing to 5.4 min.", "r²SCAN single point, 10 runs: from 11 s (26 atoms, 7×7×7 k-mesh) to 1.7 min (52 atoms, 64 k-points, spin-polarised, light settings) on 16 vCPUs, summing to 6.9 min.", "r²SCAN relaxation (26 atoms, 5×5×5 k-mesh, 5 steps): 18 s on 16 vCPUs (Intel Xeon).", "r²SCAN single point with band energies (26 atoms, 5×5×5 k-mesh, bands at 47 k-points): 14 s on 16 vCPUs (AMD EPYC).", "Together these used 2.3 vCPU-hours."]}}